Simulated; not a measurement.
{"capacitor": "A film of polar (Pca2₁) ZrO₂ (001), 8 cation planes thick, at the polar bulk's lattice, between Ti(0001) electrodes", "model": "It's a periodic stack at 0 K, which starts as one domain with abrupt, coherent interfaces, though the search may move their outermost anions. One slab of the electrode joins the film's top to the next image's bottom, which shorts the capacitor. The cell's area is 80.0 Å², each plane has 6 of the film's cations, and the electrodes are strained onto it. Unless a change is named, the film starts stoichiometric, with each face ending in half of a plane of O, one for each outermost cation. Polarisation is counted from the cubic fluorite's, with every O kept between its two planes of cations.", "method": "Plane-wave PAW DFT in VASP 6.6.1 at 520 eV, with 2 irreducible k-points, Gaussian smearing of 0.15 eV and no spin. For each face the learned potential PET-MAD proposed structures, from a basin-hopping search of the registry and the outermost atoms' places, at one orientation of the electrode. Where it found several low ones, they were ranked by three DFT steps each, in a film of 6 cation planes whose middle was held as in the bulk. The whole stack's atoms and its third cell vector were then relaxed in r²SCAN+rVV10, with PET-MAD proposing the steps. Every other method is a single point on that structure. A barrier is the distance from the Fermi level to the film's band edge, extrapolated to its outermost cations along the straight line of the electrostatic potential at its middle's atoms, whose slope is the field. In a polar (001) fluorite that line is fitted with a tail from each face, which falls to 31% a plane, so its field is the one that the middle would have without the faces' distortions. r²SCAN+rVV10's edges are those of a crystal that repeats the film's middle, on a Γ-centred mesh and without spin–orbit coupling. Each other method's edges are those, moved by its difference from r²SCAN+rVV10 in the bulk. r²SCAN+rVV10, PBEsol, LDA and RPBE, whose gaps are too small, are each self-consistent in the whole stack, as is TASK, whose gap is wider. The values with HSE06's edges keep r²SCAN+rVV10's potential and Fermi level in the stack. The polarisation is the Berry phase of the crystal that repeats the middle, and the displacement field adds the electrons' response to the film's field, by PBEsol's optical permittivity. A layer's offset is null where it lacks a fifth or more of the bulk's anions. A contact is a pair within 1.2 times the sum of its covalent radii, and isn't a bond where anions lie between two metals.", "known_errors": "These ideal interfaces miss our marks against measured ones, which are rough, oxidised and full of defects. Our 52 barriers with HSE06's edges are a mean of 0.6 eV (28%) off, counting three that we couldn't calculate as wholly wrong, and their changes between electrodes 0.47 eV (94%), with 71% of signs right. In GaN the Fermi level always came out too near the valence band, by up to 1.2 eV. In our own tests, HSE06 in the whole stack differed from its edges alone by a mean of 0.15 eV, and by up to 0.7 (25%). An electrode twice as thick moved two stacks' barriers by up to 0.07 eV (3%), and Quantum ESPRESSO matched VASP's PBEsol barriers to a mean of 0.01 eV (under 1%). The barriers' changes on switching also miss our mark. Eight are a mean of 0.7 eV (130%) from measured ones, which is worse than guessing no change. SrRuO₃'s screening length on BaTiO₃ is 2.1 and 3.4 times two measured ones. An electrode twice as thick moved two stacks' changes by 0.05 eV (14 and 10%). Faces of nearly the same energy can have very different barriers, and the search can miss a lower one. Between HfO₂, Hf₀.₅Zr₀.₅O₂ and ZrO₂ on one electrode, beyond the usual shift between those films, 30% of the barriers differed by over 0.25 eV (14% of their mean), and the worst by 2.5 eV, which can reverse the change on switching. So such a difference may come from the face that was found, and not from the film or electrode.", "numerical_checks": "The relaxation took 20 DFT points, and left a largest force of 0.034 eV/Å. With the faces' tails fitted, r²SCAN+rVV10's voltage across the film, as the top's barrier less the bottom's, is -0.33 V, where a plain line gives -0.08. A single point with spin ended with moments of up to 0.58 µB, on Ti, and an energy 0.045 eV a cell lower. A finer k-mesh moves PBEsol's barriers by up to 0.001 eV (0.0% of its gap), and the voltage across the film from -0.299 to -0.298 V (by 0%). Spin moves r²SCAN+rVV10's barriers by up to 0.007 eV (0.1% of its gap), and the voltage across the film from -0.327 to -0.316 V (by 3%).", "the_film's_bulk": {"lattice": "stress-free", "atoms_in_its_cell": 12, "that_cell's_r²SCAN+rVV10_edges_A": [5.269, 5.059, 5.081], "angles_deg": [90.0, 90.0, 90.0], "gaps_eV": {"r²SCAN+rVV10": 4.39, "PBEsol": 3.83, "LDA": 3.79, "RPBE": 3.93, "TASK": 5.1, "HSE06": 5.53}, "the_polar_phase's_r²SCAN+rVV10_polarisation_across_the_film_uC_per_cm2": 54.3, "its_PBEsol_optical_permittivity": 5.43}, "the_electrodes": {"crystal": "hcp Ti", "face": "Ti(0001)", "r²SCAN+rVV10_bulk_a_b_c_A": [2.927, 2.927, 4.626], "principal_strains_to_fit_the_film_percent": [3.9, 3.7], "atomic_planes": 6, "atoms_in_its_first_plane": {"Ti": 10}}, "on_switching": {"about": "The downward state is the upward one inverted. Each polarity has its own lowest interfaces, so these include any change in their bonding or registry, which a real electrode may not follow. The effective screening length is ε₀ times the barrier's change over the displacement field's, and is negative where that bonding outweighs the imperfect screening.", "either_electrode": {"electron_barrier_with_the_polarisation_pointing_away_less_towards_it_eV": {"r²SCAN+rVV10": 0.33, "PBEsol": 0.3, "LDA": 0.3, "RPBE": 0.31, "TASK": 0.39, "the_methods_agree_in_sign": "yes", "PBEsol_on_a_finer_k-mesh": 0.3, "r²SCAN+rVV10_with_spin": 0.32}, "r²SCAN+rVV10_effective_screening_length_A": 0.029}}, "polarised_upwards": {"outcome": "It stays polar, with 94% of the bulk's polarisation across its middle, though at a face it became distorted.", "between_the_outermost_cation_planes_A": 17.52, "barriers_at_the_bottom_and_top_eV": {"HSE06's edges on r²SCAN+rVV10's line-up": {"for_electrons": [1.18, 0.85], "for_holes": [4.35, 4.68]}, "r²SCAN+rVV10": {"for_electrons": [0.77, 0.44], "for_holes": [3.63, 3.95]}, "PBEsol": {"for_electrons": [0.66, 0.36], "for_holes": [3.17, 3.47]}, "LDA": {"for_electrons": [0.64, 0.34], "for_holes": [3.15, 3.45]}, "RPBE": {"for_electrons": [0.68, 0.37], "for_holes": [3.25, 3.56]}, "TASK": {"for_electrons": [0.93, 0.54], "for_holes": [4.17, 4.56]}, "PBEsol_on_a_finer_k-mesh": {"for_electrons": [0.66, 0.36], "for_holes": [3.17, 3.47]}, "r²SCAN+rVV10_with_spin": {"for_electrons": [0.76, 0.45], "for_holes": [3.63, 3.95]}}, "upward_field_in_the_film_MV_per_cm": {"r²SCAN+rVV10": -1.9, "PBEsol": -1.7, "LDA": -1.7, "RPBE": -1.7, "TASK": -2.2}, "r²SCAN+rVV10_in_the_middle": {"upward_polarisation_of_its_structure_at_no_field_uC_per_cm2": 51.0, "upward_displacement_field_uC_per_cm2": 50.1, "strain_across_the_film_percent": 0.2}, "r²SCAN+rVV10_cation_planes_from_the_bottom": {"height_A": [0.0, 2.5, 5.05, 7.59, 10.13, 12.68, 15.2, 17.52], "cations'_offset_above_their_layer's_anions_A": [null, 0.26, 0.27, 0.27, 0.27, 0.27, 0.18, null], "that_offset_in_the_bulk_A": [0.29, 0.29, 0.29, 0.29, 0.29, 0.29, 0.29, 0.29], "states_at_the_Fermi_level_per_eV_and_cation": [0.098, 0.0093, 0.0016, 0.00037, 0.0012, 0.013, 0.047, 0.21], "nearest_phase_of_each_pair_of_neighbouring_layers": ["polar upwards", "polar upwards", "polar upwards", "polar upwards", "polar upwards", "polar upwards", "distorted"], "cations'_mean_Bader_charge_e": [2.2, 2.68, 2.68, 2.68, 2.68, 2.64, 2.54, 1.98]}, "r²SCAN+rVV10_interfaces": {"bottom": {"outermost_cations_to_the_electrode's_first_plane_A": 2.75, "that_plane's_buckling_A": 0.31, "outermost_non-metals'_heights_beyond_those_cations_A": {"O": [1.39, 1.39, 1.54, 1.54, 1.7, 1.7]}, "contacts_from_the_film_to_the_electrode": [{"pair": "O–Ti", "per_nm2": 22.5, "shortest_and_mean_A": [2.06, 2.14]}, {"pair": "Zr–Ti", "per_nm2": 27.5, "shortest_and_mean_A": [2.95, 3.45]}], "Bader_charge_of_the_electrode's_nearer_half_e_per_nm2": 5.84, "outermost_non-metals'_mean_Bader_charges_e": {"O": -1.4}, "search": "PET-MAD relaxed 192 structures, and DFT tried 4. In J/m² over the chosen one they had 0.06, 0.07, 0.00, 0.24 in r²SCAN+rVV10, roughly, and -0.05, -0.01, 0.00, 0.16 on PET-MAD."}, "top": {"outermost_cations_to_the_electrode's_first_plane_A": 2.59, "that_plane's_buckling_A": 0.35, "outermost_non-metals'_heights_beyond_those_cations_A": {"O": [1.23, 1.25, 1.25, 1.31, 1.42, 1.58]}, "contacts_from_the_film_to_the_electrode": [{"pair": "O–Ti", "per_nm2": 22.5, "shortest_and_mean_A": [2.03, 2.16]}, {"pair": "Zr–Ti", "per_nm2": 26.3, "shortest_and_mean_A": [2.9, 3.29]}], "the_film_is_reconstructed_here": "Its atoms under the outermost cations lie up to 0.9 Å from the bulk's sites.", "Bader_charge_of_the_electrode's_nearer_half_e_per_nm2": 5.98, "outermost_non-metals'_mean_Bader_charges_e": {"O": -1.42}, "search": "PET-MAD relaxed 192 structures, and DFT tried 4. In J/m² over the chosen one they had 0.03, 0.00, 0.02, 0.14 in r²SCAN+rVV10, roughly, and -0.02, 0.00, 0.00, 0.28 on PET-MAD."}}, "r²SCAN+rVV10_structure": {"formula": "O96Zr48Ti60", "cell_A": [[5.269, 0.0, 0.0], [0.0, 15.177, 0.0], [-0.701, 0.41, 34.002]], "only_these_atoms_are_printed": "those from 0.7 Å inside the outermost cations' planes to 3.7 Å outside", "atoms_x_y_z_A": "Ti 3.24 4.00 -2.90; Ti 0.60 8.46 -2.88; Ti 3.31 6.96 -2.83; Ti 0.69 5.48 -2.83; Ti 0.63 14.63 -2.82; Ti 3.26 13.01 -2.80; Ti 3.27 0.92 -2.63; Ti 0.62 11.52 -2.63; Ti 3.11 10.01 -2.60; Ti 0.48 2.43 -2.59; O 4.21 5.46 -1.70; O 1.57 7.00 -1.70; O 3.99 2.60 -1.54; O 1.34 9.86 -1.54; O 1.34 3.98 -1.39; O 3.97 8.47 -1.39; Zr 2.45 2.51 -0.05; Zr 5.09 9.91 -0.05; Zr 5.14 15.05 0.00; Zr 2.50 12.54 0.01; Zr 5.17 4.88 0.04; Zr 2.54 7.52 0.05; Zr 4.81 7.40 17.40; Zr 2.52 0.03 17.52; Zr 5.25 2.45 17.53; Zr 2.50 4.80 17.54; Zr 2.47 10.21 17.56; Zr 5.18 12.40 17.58; O 3.42 11.87 18.75; O 0.76 4.35 18.77; O 0.77 10.55 18.77; O 3.59 6.14 18.83; O 3.49 8.88 18.94; O 0.73 7.47 19.10; Ti 4.38 4.45 19.99; Ti 1.75 2.94 20.03; Ti 4.34 10.49 20.03; Ti 1.67 12.00 20.04; Ti 4.08 1.24 20.06; Ti 1.67 5.98 20.10; Ti 4.17 13.49 20.12; Ti 1.67 8.95 20.13; Ti 1.46 15.10 20.21; Ti 4.28 7.47 20.35"}}, "run_times": ["r²SCAN+rVV10 relaxation of the film's bulk crystal in VASP (12 atoms): 608 s on 32 vCPUs (AMD EPYC).", "r²SCAN+rVV10, PBEsol, LDA, RPBE, TASK band edges of the film's bulk crystal in VASP (12 atoms): 92 s on 32 vCPUs (AMD EPYC).", "HSE06 band edges of the film's bulk crystal in VASP (12 atoms): 2,387 s on 32 vCPUs (AMD EPYC).", "r²SCAN+rVV10 Berry phases and PBEsol optical permittivity of the film's bulk crystal in VASP (12 atoms): 736 s on 32 vCPUs (AMD EPYC).", "r²SCAN+rVV10 relaxation of an electrode's bulk crystal in VASP (2 atoms): 327 s on 16 vCPUs (AMD EPYC).", "search for an interface's structure with the learned potential PET-MAD, 2 runs (132 atoms): 487 to 826 s each on 32 vCPUs (AMD EPYC, Intel Xeon).", "first relaxation of a capacitor with the learned potential PET-MAD, 8 runs (168 to 204 atoms): 18 to 21 s each on 8 vCPUs (AMD EPYC, Intel Xeon).", "r²SCAN+rVV10 relaxation of a capacitor in VASP, with steps from PET-MAD, 10 runs (168 to 204 atoms): 3,899 to 11,354 s each on 32 vCPUs (AMD EPYC, Intel Xeon).", "r²SCAN+rVV10 single point of a capacitor in VASP, with Bader charges by critic2 (204 atoms): 1,984 s on 32 vCPUs (AMD EPYC).", "PBEsol, LDA, RPBE single points of a capacitor in VASP (204 atoms): 3,203 s on 32 vCPUs (AMD EPYC).", "PBEsol single point of a capacitor in VASP (204 atoms): 2,171 s on 32 vCPUs (AMD EPYC).", "r²SCAN+rVV10 single point of a capacitor with spin in VASP (204 atoms): 6,457 s on 32 vCPUs (AMD EPYC).", "TASK single point of a capacitor in VASP (204 atoms): 2,173 s on 32 vCPUs (Intel Xeon).", "r²SCAN+rVV10 band edges and Berry phase of a crystal that repeats the film's middle in VASP (12 atoms): 76 s on 32 vCPUs (AMD EPYC)."]}